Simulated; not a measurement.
{"formula": "CaZn2TeO6", "space_group": "R3", "property": "lattice thermal conductivity", "of": {"temperature_K": 600}, "method": {"name": "the phonons' Boltzmann equation with three-phonon, four-phonon and isotope scattering, and wave-like tunnelling between branches, on forces from r²SCAN", "program": "The DFT code, phono3py 4.13 and FourPhonon 1.3, with our own scripts for the force constants", "known_error": "In our tests near 300 K, some in PBEsol, crystals that were too anharmonic for this method or had imaginary modes came out at 0.3 to 4 times the measured value."}, "notes": ["The crystal is taken as perfectly ordered, and any mixing of its elements on one kind of site, as in a solid solution, would usually lower the conductivity, and greatly if their masses differ widely.", "An element's sites are numbered in the order in which the structure lists them.", "Wavevectors q are in the reciprocal axes of the conventional cell.", "The values leave out spin–orbit coupling.", "The remaining notes are on the crystal's structure and ground state.", "The gap in r²SCAN is typically 20 to 30% too narrow, by our tests."], "caution": "Some of these results are doubtful; see the notes after them.", "structure": {"cell": {"a": 5.33, "c": 14.398}, "sites": [["Ca", "3a", 0, 0, 0], ["Zn", "3a", 0, 0, 0.217], ["Zn", "3a", 0, 0, 0.7251], ["Te", "3a", 0, 0, 0.5113], ["O", "9b", 0.0284, 0.3514, 0.1081], ["O", "9b", 0.0636, 0.6894, 0.2626]], "relaxed_in": "r²SCAN", "starting_structure": "a calculated one from the Alexandria database"}, "values": {"conductivity_W_per_m_K": null}, "ground_state": {"method": "r²SCAN", "program": "dft", "energy_above_hull_meV_per_atom": 67, "magnetic_order": "none"}, "notes_on_the_results": {"notes": ["The conductivity isn't settled, since at 600 K the calculated widths of its phonons are on average 10.7% of their frequencies, and we trust this perturbation theory only up to 8%. Without four-phonon scattering, whose calculated rates are unsure once they are so high, the mean width would be 7.1%. The fitted force constants give no imaginary phonon.", "The solution itself came to 1.32 W/(m K), as a mean over directions. That and the figures below may be far off, and count as no values. In our tests, crystals that were too anharmonic mostly came out at 0.4 to 0.9 times their measured conductivities, but CuI at 4 times. The force constants were fitted to the forces in 142 randomly displaced supercells, with Born charges found by perturbation theory with r²SCAN.", "By direction, the solution came to 1.40 W/(m K) in the plane of a and b, and 1.16 along c.", "The heat capacity is 3.26 MJ/(m³ K). In displacements as large as classical thermal motion's, the cubic forces are 20% of the harmonic ones. The strongest bonds set that figure, which says little of a loosely held atom. Over all the modes, most of which carry little heat, the phonons' widths are on average 10.7% of their frequencies, and would be 7.1% without four-phonon scattering. Four-phonon collisions make 40% of the scattering of those that carry the heat.", "Half of the heat is carried by phonons below 60 cm⁻¹, and nine tenths below 319, in a spectrum that reaches 732 and whose widest gap runs from 458 to 505. Half is carried by free paths of over 2.0 nm, in modes that hold 0.88% of the heat capacity. Half is carried by phonons that are faster than 2.4 km/s, and half by those that live longer than 0.88 ps. These medians follow whichever modes still carry the heat, so more scattering can raise them.", "By frequency, in steps of 50 cm⁻¹ from zero, the shares of the heat are 40, 22, 10, 7, 6, 4, 2, 3 and 1%, with 4% above 450. By branch, counted from the lowest at each wavevector, the first 6 carry 22, 23, 16, 3, 4 and 3%, and the other 24 together 30%.", "These are the 8 modes with the largest shares of the heat on this mesh of 1,089 wavevectors, each with its number of equivalent wavevectors, its frequency, speed and lifetime, and their joint share: branch 2 at q = (1/11, 0, 0), ×6, 25 cm⁻¹, 3.7 km/s, 8.3 ps, 6.1%; branch 1 at q = (1/11, 0, 0), ×6, 18 cm⁻¹, 2.7 km/s, 15 ps, 5.9%; branch 3 at q = (1/11, 0, 0), ×6, 43 cm⁻¹, 6.2 km/s, 1.6 ps, 3.5%; branch 3 at q = (0, 1/11, 1/3), ×6, 60 cm⁻¹, 5.4 km/s, 1.9 ps, 3.2%; branch 3 at q = (0, 0, 1/3), ×2, 46 cm⁻¹, 5.7 km/s, 3.2 ps, 2.7%; branch 1 at q = (1/11, 0, 1/3), ×6, 29 cm⁻¹, 3.2 km/s, 4.3 ps, 2.6%; branch 1 at q = (0, 1/11, 1/3), ×6, 30 cm⁻¹, 3.5 km/s, 3.6 ps, 2.5%; branch 2 at q = (1/11, 0, 1/3), ×6, 35 cm⁻¹, 3.3 km/s, 3.7 ps, 2.3%. The modes nearest Γ also stand for the longer waves that the mesh misses, so their shares, and those of the lowest frequencies, depend on the mesh. The four-phonon rates are sampled at random, so the lifetime and share of a mode that is scattered mostly that way can be far off.", "It would be 36% higher without four-phonon scattering, the same with one isotope of each element, and the same by relaxation times, which treat every collision as resisting the flow. Tunnelling between modes gives 57% of it, or 0.76 W/(m K), which is left out of the shares of the heat above. Our own correction for the longest sound waves, which phono3py's mesh samples poorly, gives 6% of the conductivity. In grains of 100 nm, whose walls scatter every phonon, it is 1.28 W/(m K), or 97% as much. That includes 0.76 W/(m K) of tunnelling, which was calculated again with the walls' scattering added to the modes' widths. Of the heat in those grains, tunnelling aside, half is carried below 70 cm⁻¹ and nine tenths below 334, and the lowest three branches carry 58%. With tunnelling, the conductivity within such a grain is 1.35 W/(m K) along a, 1.35 along b and 1.13 along c. Tunnelling isn't calculated again for the mean values without four-phonon scattering and with one isotope of each element, but is held at 0.76 W/(m K).", "By the fitted force constants, the lowest optical mode at Γ is 92 cm⁻¹, moving the atoms mostly along c, with 82% of its kinetic energy on Zn (70% on Zn1 and 12% on Zn2) and 11% on Te; and the lowest mode of the waves that double the cell, at q = (0, 1/2, 1), is 63 cm⁻¹, with 49% of its kinetic energy on Zn (33% on Zn1 and 16% on Zn2), 27% on Te and 21% on O (15% on O2). A mode can be low because its atoms are heavy, so these shares needn't show which atom is held most loosely.", "At 600 K its phonons are strongly damped. Heat then also shifts their frequencies, which is left out, and can change the value by a third or more.", "A separate calculation of its harmonic spectrum, by frozen waves, found no imaginary mode at its own wavevectors."]}, "run_times": {"this_property": ["Drawing of randomly displaced supercells: 2 s on 4 vCPUs (AMD EPYC).", "r²SCAN single point, 144 runs: from 12 s (30 atoms, 9 k-points) to 60 s (50 atoms, 9 k-points) on 4 vCPUs (Intel Xeon), summing to 60 min.", "r²SCAN single point, 2 runs (50 atoms, 12 k-points): 8 to 12 s each on 16 vCPUs.", "r²SCAN DFPT permittivity and Born charges with their ground state (10 atoms, 5×5×5 k-mesh, further k-points of its own for the field's response): 11 s on 16 vCPUs (Intel Xeon).", "phono3py and FourPhonon, phonon Boltzmann transport with three-phonon scattering and randomly sampled four-phonon processes, after a fit of force constants to given forces (10 atoms, 1,089 three-phonon q-points): 5.7 min on 16 vCPUs (AMD EPYC).", "Together these used 5.7 vCPU-hours."]}}